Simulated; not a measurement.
{"formula": "C6H7Cl2N", "space_group": "P2_1/c", "property": "electric field gradients and quadrupole couplings", "method": {"name": "r²SCAN+rVV10", "program": "dft", "known_error": "In our tests on 74 crystals, 83 quadrupole couplings of various elements lay typically 10% from the measured ones, and within 25% four times in five, though small ones can be far off."}, "notes": ["The gradients are for atoms at rest. Vzz is the tensor's principal value of largest size. A coupling is the size of eQVzz/h, for the isotope's tabulated quadrupole moment Q (Stone, IAEA, INDC(NDS)-0833, 2021). A site's number counts its element's sites in the structure's order.", "Our tests had no ²H, and no ¹⁴N in a molecule. Where water or a CH₃, NH₃ or NH₄ group turns, a measured coupling is an average, and can be far smaller.", "The remaining notes are on the crystal's structure and ground state.", "In a crystal of molecules, the gap in r²SCAN+rVV10 was typically 35 to 45% narrower than by G₀W₀ in our tests."], "caution": "Some of these results are doubtful; see the notes after them.", "values": {"sites": {"C1": {"Vzz_1e21_V_per_m2": 4.62, "asymmetry": 0.45}, "C2": {"Vzz_1e21_V_per_m2": -2.88, "asymmetry": 0.75}, "C3": {"Vzz_1e21_V_per_m2": 3.33, "asymmetry": 0.31}, "C4": {"Vzz_1e21_V_per_m2": 4.56, "asymmetry": 0.09}, "C5": {"Vzz_1e21_V_per_m2": -3.62, "asymmetry": 0.84}, "C6": {"Vzz_1e21_V_per_m2": 3.3, "asymmetry": 0.14}, "H1": {"Vzz_1e21_V_per_m2": 2.67, "asymmetry": 0.06, "isotope": "2H", "quadrupole_coupling_size_MHz": 0.184, "highest_NQR_line_MHz": 0.141}, "H2": {"Vzz_1e21_V_per_m2": 2.69, "asymmetry": 0.07, "isotope": "2H", "quadrupole_coupling_size_MHz": 0.186, "highest_NQR_line_MHz": 0.143}, "H3": {"Vzz_1e21_V_per_m2": 2.68, "asymmetry": 0.07, "isotope": "2H", "quadrupole_coupling_size_MHz": 0.185, "highest_NQR_line_MHz": 0.142}, "H4": {"Vzz_1e21_V_per_m2": 1.91, "asymmetry": 0.21, "isotope": "2H", "quadrupole_coupling_size_MHz": 0.132, "highest_NQR_line_MHz": 0.106}, "H5": {"Vzz_1e21_V_per_m2": 2.8, "asymmetry": 0.05, "isotope": "2H", "quadrupole_coupling_size_MHz": 0.194, "highest_NQR_line_MHz": 0.148}, "H6": {"Vzz_1e21_V_per_m2": 2.87, "asymmetry": 0.06, "isotope": "2H", "quadrupole_coupling_size_MHz": 0.198, "highest_NQR_line_MHz": 0.152}, "H7": {"Vzz_1e21_V_per_m2": 2.63, "asymmetry": 0.08, "isotope": "2H", "quadrupole_coupling_size_MHz": 0.182, "highest_NQR_line_MHz": 0.14}, "N": {"Vzz_1e21_V_per_m2": 2.22, "asymmetry": 0.8, "isotope": "14N", "quadrupole_coupling_size_MHz": 1.1, "highest_NQR_line_MHz": 1.05}, "Cl1": {"Vzz_1e21_V_per_m2": 36.6, "asymmetry": 0.04, "Vzz_axis": "towards a neighbouring C", "isotope": "35Cl", "quadrupole_coupling_size_MHz": 72.3, "highest_NQR_line_MHz": 36.2}, "Cl2": {"Vzz_1e21_V_per_m2": 3.16, "asymmetry": 0.36, "Vzz_axis": "towards a neighbouring H", "isotope": "35Cl", "quadrupole_coupling_size_MHz": 6.23, "highest_NQR_line_MHz": 3.18}}}, "structure": {"cell": {"a": 7.831, "b": 12.569, "c": 7.362, "beta": 100.93}, "sites": [["C", "4e", 0.0296, 0.1756, 0.3135], ["C", "4e", 0.1374, 0.7217, 0.2853], ["C", "4e", 0.1673, 0.6701, 0.8076], ["C", "4e", 0.3276, 0.6348, 0.9042], ["C", "4e", 0.4194, 0.6849, 0.4523], ["C", "4e", 0.4542, 0.708, 0.98], ["H", "4e", 0.0114, 0.114, 0.4122], ["H", "4e", 0.0641, 0.6151, 0.7514], ["H", "4e", 0.1147, 0.2379, 0.3812], ["H", "4e", 0.249, 0.5711, 0.3241], ["H", "4e", 0.3516, 0.5502, 0.9223], ["H", "4e", 0.4208, 0.1829, 0.4431], ["H", "4e", 0.4879, 0.1232, -0.006], ["N", "4e", 0.2652, 0.6535, 0.3563], ["Cl", "4e", 0.1413, 0.112, 0.1488], ["Cl", "4e", 0.2571, 0.0694, 0.7243]], "relaxed_in": "r²SCAN+rVV10", "starting_structure": "a measured one from the Crystallography Open Database"}, "ground_state": {"method": "r²SCAN+rVV10", "program": "dft", "energy_above_hull_meV_per_atom": 195, "magnetic_order": "none"}, "notes_on_the_results": {"notes": ["By Löwdin's projections, Cl1's p orbital along the axis of Vzz holds 1.27 electrons, and the two across it 1.96 each on average; Cl2's p orbital along the axis of Vzz holds 1.84 electrons, and the two across it 1.93 each on average. These counts move charge from anions to cations, so they compare only between sites with like neighbours, and to about 0.03 electron. In our tests such counts followed large changes of a gradient, but not always those of about 10%.", "Where the asymmetry is near 1, Vzz's sign and axis say little.", "The remaining notes are on the crystal's structure and ground state.", "Another structure of this formula, in space group P-1, made of separate Cl and C₆H₇NCl groups whose atoms are bonded differently, lies 7 meV per atom below the crystal."]}, "run_times": {"this_property": ["r²SCAN+rVV10 single point with electric field gradients (64 atoms, 60 k-points): 12 s on 16 vCPUs (AMD EPYC).", "r²SCAN+rVV10 single point (64 atoms, 60 k-points): 33 s on 16 vCPUs (Intel Xeon).", "Together these used 12 vCPU-minutes."]}}